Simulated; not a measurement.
{"series": "on β-Si₃N₄(0001) with 6.0 NH₂ and 6.0 NH per nm²: first HfL₄ binds at N–H and loses L as HL; and in this step NH₃ replaces the grafted group's L with NH₂, releasing HL", "what_changes": "the ligand L", "about": "These values are gathered from the members' own records, and the series may have further members that aren't given here. A pair of members is compared in the methods that have both. The methods disagree on it if two put it in opposite orders, each by more than any stated margin, and it's otherwise too close to tell if one is within that margin. Signs are counted likewise. A percentage is null where the mean size is within the margin. Agreement between methods doesn't show that they're right.", "quantities": [{"quantity": "the barrier from the lowest earlier minimum on the surface to the saddle, in eV", "methods_and_checks": ["Plane-wave PAW DFT on slabs in the DFT code, with no zero-point terms. A learned potential proposed the structures, r²SCAN+rVV10 converged them, and any other method is a single point on those. This sort of step missed our check against measurements. Against 4 measured apparent activation energies, of silanes with silica's OH and of water with Al–CH₃, with zero-point terms added, r²SCAN+rVV10 was off by 0.27 eV on average (31% of their mean size), and too low in 2. On the same structures the error was 0.26 eV (30%) in HSE06-D3(BJ), 0.28 eV (33%) in rev-vdW-DF2, 0.48 eV (56%) in RPBE. Of 5 differences over 0.3 eV between those cases, r²SCAN+rVV10 had the right sign in 3, and was off by 0.45 eV (55%) on average. One reference was measured in supercritical CO₂, and one is our slope through two measured rates. No barrier of a metal precursor, or on a nitride, was checked. As a rough test of energies, one molecule's ligand exchanges in r²SCAN+rVV10 released this share of a whole cycle's measured heat, which includes the film's condensation: 72% for Al₂O₃. RPBE has no dispersion term, so can put a state that dispersion binds, as it does a large adsorbed molecule, far too high. The methods' agreement is therefore also counted without it."], "members": [{"member": "Cl", "r²SCAN+rVV10": 1.36, "HSE06-D3(BJ)": 1.45, "rev-vdW-DF2": 1.38, "RPBE": 1.47, "ωB97M-V": 1.34}, {"member": "NEtMe", "r²SCAN+rVV10": 0.97, "HSE06-D3(BJ)": 1.02, "rev-vdW-DF2": 0.95, "RPBE": 1.17, "ωB97M-V": 1.03}, {"member": "NMe₂", "r²SCAN+rVV10": 0.93, "HSE06-D3(BJ)": 0.92, "rev-vdW-DF2": 0.88, "RPBE": 0.79, "ωB97M-V": 1.03}], "agreement": {"margin": 0.03, "all methods but RPBE": {"on_each_member's_sign": {"agree": 3, "disagree": 0}, "on_each_pair's_order": {"agree": 2, "disagree": 0, "too_close_to_tell": 1}}, "all methods": {"on_each_member's_sign": {"agree": 3, "disagree": 0}, "on_each_pair's_order": {"agree": 2, "disagree": 0, "too_close_to_tell": 1}}, "HSE06-D3(BJ) against r²SCAN+rVV10": {"on_each_member's_sign": {"agree": 3, "disagree": 0}, "on_each_pair's_order": {"agree": 3, "disagree": 0}, "mean_difference": 0.0433, "mean_absolute_difference_as_percent_of_the_mean_size": 4.6, "mean_absolute_difference_in_changes_between_members_as_percent_of_their_mean_size": 23.3}, "rev-vdW-DF2 against r²SCAN+rVV10": {"on_each_member's_sign": {"agree": 3, "disagree": 0}, "on_each_pair's_order": {"agree": 3, "disagree": 0}, "mean_difference": -0.0167, "mean_absolute_difference_as_percent_of_the_mean_size": 2.8, "mean_absolute_difference_in_changes_between_members_as_percent_of_their_mean_size": 16.3}, "ωB97M-V against r²SCAN+rVV10": {"on_each_member's_sign": {"agree": 3, "disagree": 0}, "on_each_pair's_order": {"agree": 2, "disagree": 0, "too_close_to_tell": 1}, "mean_difference": 0.0467, "mean_absolute_difference_as_percent_of_the_mean_size": 5.5, "mean_absolute_difference_in_changes_between_members_as_percent_of_their_mean_size": 27.9}, "RPBE against r²SCAN+rVV10": {"on_each_member's_sign": {"agree": 3, "disagree": 0}, "on_each_pair's_order": {"agree": 3, "disagree": 0}, "mean_difference": 0.0567, "mean_absolute_difference_as_percent_of_the_mean_size": 13.8, "mean_absolute_difference_in_changes_between_members_as_percent_of_their_mean_size": 79.1}}}, {"quantity": "the largest rise on the whole way from the reactants to the products, any desorption included, in eV", "methods_and_checks": ["Plane-wave PAW DFT on slabs in the DFT code, with no zero-point terms. A learned potential proposed the structures, r²SCAN+rVV10 converged them, and any other method is a single point on those. This sort of step missed our check against measurements. Against 4 measured apparent activation energies, of silanes with silica's OH and of water with Al–CH₃, with zero-point terms added, r²SCAN+rVV10 was off by 0.27 eV on average (31% of their mean size), and too low in 2. On the same structures the error was 0.26 eV (30%) in HSE06-D3(BJ), 0.28 eV (33%) in rev-vdW-DF2, 0.48 eV (56%) in RPBE. Of 5 differences over 0.3 eV between those cases, r²SCAN+rVV10 had the right sign in 3, and was off by 0.45 eV (55%) on average. One reference was measured in supercritical CO₂, and one is our slope through two measured rates. No barrier of a metal precursor, or on a nitride, was checked. As a rough test of energies, one molecule's ligand exchanges in r²SCAN+rVV10 released this share of a whole cycle's measured heat, which includes the film's condensation: 72% for Al₂O₃. RPBE has no dispersion term, so can put a state that dispersion binds, as it does a large adsorbed molecule, far too high. The methods' agreement is therefore also counted without it."], "members": [{"member": "Cl", "r²SCAN+rVV10": 1.73, "HSE06-D3(BJ)": 1.79, "rev-vdW-DF2": 1.65, "RPBE": 1.47, "ωB97M-V": 1.71}, {"member": "NEtMe", "r²SCAN+rVV10": 0.97, "HSE06-D3(BJ)": 1.02, "rev-vdW-DF2": 0.95, "RPBE": 1.17, "ωB97M-V": 1.03}, {"member": "NMe₂", "r²SCAN+rVV10": 0.93, "HSE06-D3(BJ)": 0.92, "rev-vdW-DF2": 0.88, "RPBE": 0.79, "ωB97M-V": 1.03}], "agreement": {"margin": 0.03, "all methods but RPBE": {"on_each_member's_sign": {"agree": 3, "disagree": 0}, "on_each_pair's_order": {"agree": 2, "disagree": 0, "too_close_to_tell": 1}}, "all methods": {"on_each_member's_sign": {"agree": 3, "disagree": 0}, "on_each_pair's_order": {"agree": 2, "disagree": 0, "too_close_to_tell": 1}}, "HSE06-D3(BJ) against r²SCAN+rVV10": {"on_each_member's_sign": {"agree": 3, "disagree": 0}, "on_each_pair's_order": {"agree": 3, "disagree": 0}, "mean_difference": 0.0333, "mean_absolute_difference_as_percent_of_the_mean_size": 3.3, "mean_absolute_difference_in_changes_between_members_as_percent_of_their_mean_size": 8.8}, "rev-vdW-DF2 against r²SCAN+rVV10": {"on_each_member's_sign": {"agree": 3, "disagree": 0}, "on_each_pair's_order": {"agree": 3, "disagree": 0}, "mean_difference": -0.05, "mean_absolute_difference_as_percent_of_the_mean_size": 4.1, "mean_absolute_difference_in_changes_between_members_as_percent_of_their_mean_size": 7.5}, "ωB97M-V against r²SCAN+rVV10": {"on_each_member's_sign": {"agree": 3, "disagree": 0}, "on_each_pair's_order": {"agree": 2, "disagree": 0, "too_close_to_tell": 1}, "mean_difference": 0.0467, "mean_absolute_difference_as_percent_of_the_mean_size": 5.0, "mean_absolute_difference_in_changes_between_members_as_percent_of_their_mean_size": 15.0}, "RPBE against r²SCAN+rVV10": {"on_each_member's_sign": {"agree": 3, "disagree": 0}, "on_each_pair's_order": {"agree": 3, "disagree": 0}, "mean_difference": -0.0667, "mean_absolute_difference_as_percent_of_the_mean_size": 16.5, "mean_absolute_difference_in_changes_between_members_as_percent_of_their_mean_size": 57.5}}}, {"quantity": "the saddle's energy from the gas, in eV", "methods_and_checks": ["Plane-wave PAW DFT on slabs in the DFT code, with no zero-point terms. A learned potential proposed the structures, r²SCAN+rVV10 converged them, and any other method is a single point on those. This sort of step missed our check against measurements. Against 4 measured apparent activation energies, of silanes with silica's OH and of water with Al–CH₃, with zero-point terms added, r²SCAN+rVV10 was off by 0.27 eV on average (31% of their mean size), and too low in 2. On the same structures the error was 0.26 eV (30%) in HSE06-D3(BJ), 0.28 eV (33%) in rev-vdW-DF2, 0.48 eV (56%) in RPBE. Of 5 differences over 0.3 eV between those cases, r²SCAN+rVV10 had the right sign in 3, and was off by 0.45 eV (55%) on average. One reference was measured in supercritical CO₂, and one is our slope through two measured rates. No barrier of a metal precursor, or on a nitride, was checked. As a rough test of energies, one molecule's ligand exchanges in r²SCAN+rVV10 released this share of a whole cycle's measured heat, which includes the film's condensation: 72% for Al₂O₃. RPBE has no dispersion term, so can put a state that dispersion binds, as it does a large adsorbed molecule, far too high. The methods' agreement is therefore also counted without it."], "members": [{"member": "Cl", "r²SCAN+rVV10": 0.84, "HSE06-D3(BJ)": 0.9, "rev-vdW-DF2": 0.88, "RPBE": 1.28, "ωB97M-V": 0.85}, {"member": "NEtMe", "r²SCAN+rVV10": 0.26, "HSE06-D3(BJ)": 0.31, "rev-vdW-DF2": 0.32, "RPBE": 0.76, "ωB97M-V": 0.41}, {"member": "NMe₂", "r²SCAN+rVV10": 0.19, "HSE06-D3(BJ)": 0.19, "rev-vdW-DF2": 0.22, "RPBE": 0.49, "ωB97M-V": 0.35}], "agreement": {"margin": 0.03, "all methods but RPBE": {"on_each_member's_sign": {"agree": 3, "disagree": 0}, "on_each_pair's_order": {"agree": 3, "disagree": 0}}, "all methods": {"on_each_member's_sign": {"agree": 3, "disagree": 0}, "on_each_pair's_order": {"agree": 3, "disagree": 0}}, "HSE06-D3(BJ) against r²SCAN+rVV10": {"on_each_member's_sign": {"agree": 3, "disagree": 0}, "on_each_pair's_order": {"agree": 3, "disagree": 0}, "mean_difference": 0.0367, "mean_absolute_difference_as_percent_of_the_mean_size": 8.5, "mean_absolute_difference_in_changes_between_members_as_percent_of_their_mean_size": 9.2}, "rev-vdW-DF2 against r²SCAN+rVV10": {"on_each_member's_sign": {"agree": 3, "disagree": 0}, "on_each_pair's_order": {"agree": 3, "disagree": 0}, "mean_difference": 0.0433, "mean_absolute_difference_as_percent_of_the_mean_size": 10.1, "mean_absolute_difference_in_changes_between_members_as_percent_of_their_mean_size": 4.6}, "ωB97M-V against r²SCAN+rVV10": {"on_each_member's_sign": {"agree": 3, "disagree": 0}, "on_each_pair's_order": {"agree": 3, "disagree": 0}, "mean_difference": 0.107, "mean_absolute_difference_as_percent_of_the_mean_size": 24.8, "mean_absolute_difference_in_changes_between_members_as_percent_of_their_mean_size": 23.1}, "RPBE against r²SCAN+rVV10": {"on_each_member's_sign": {"agree": 3, "disagree": 0}, "on_each_pair's_order": {"agree": 3, "disagree": 0}, "mean_difference": 0.413, "mean_absolute_difference_as_percent_of_the_mean_size": 96.1, "mean_absolute_difference_in_changes_between_members_as_percent_of_their_mean_size": 30.8}}}, {"quantity": "the adsorption energy, in eV", "methods_and_checks": ["Plane-wave PAW DFT on slabs in the DFT code, with no zero-point terms. A learned potential proposed the structures, r²SCAN+rVV10 converged them, and any other method is a single point on those. This sort of step missed our check against measurements. Against 4 measured apparent activation energies, of silanes with silica's OH and of water with Al–CH₃, with zero-point terms added, r²SCAN+rVV10 was off by 0.27 eV on average (31% of their mean size), and too low in 2. On the same structures the error was 0.26 eV (30%) in HSE06-D3(BJ), 0.28 eV (33%) in rev-vdW-DF2, 0.48 eV (56%) in RPBE. Of 5 differences over 0.3 eV between those cases, r²SCAN+rVV10 had the right sign in 3, and was off by 0.45 eV (55%) on average. One reference was measured in supercritical CO₂, and one is our slope through two measured rates. No barrier of a metal precursor, or on a nitride, was checked. As a rough test of energies, one molecule's ligand exchanges in r²SCAN+rVV10 released this share of a whole cycle's measured heat, which includes the film's condensation: 72% for Al₂O₃. RPBE has no dispersion term, so can put a state that dispersion binds, as it does a large adsorbed molecule, far too high. The methods' agreement is therefore also counted without it."], "members": [{"member": "Cl", "r²SCAN+rVV10": -0.52, "HSE06-D3(BJ)": -0.55, "rev-vdW-DF2": -0.51, "RPBE": -0.19, "ωB97M-V": -0.49}, {"member": "NEtMe", "note": "In its adsorbed state a bond of the surface's own has already changed.", "r²SCAN+rVV10": -0.7, "HSE06-D3(BJ)": -0.71, "rev-vdW-DF2": -0.64, "RPBE": -0.41, "ωB97M-V": -0.62}, {"member": "NMe₂", "note": "In its adsorbed state a bond of the surface's own has already changed.", "r²SCAN+rVV10": -0.74, "HSE06-D3(BJ)": -0.73, "rev-vdW-DF2": -0.66, "RPBE": -0.3, "ωB97M-V": -0.68}], "agreement": {"margin": 0.03, "all methods but RPBE": {"on_each_member's_sign": {"agree": 3, "disagree": 0}, "on_each_pair's_order": {"agree": 2, "disagree": 0, "too_close_to_tell": 1}}, "all methods": {"on_each_member's_sign": {"agree": 3, "disagree": 0}, "on_each_pair's_order": {"agree": 2, "disagree": 1}}, "HSE06-D3(BJ) against r²SCAN+rVV10": {"on_each_member's_sign": {"agree": 3, "disagree": 0}, "on_each_pair's_order": {"agree": 2, "disagree": 0, "too_close_to_tell": 1}, "mean_difference": -0.01, "mean_absolute_difference_as_percent_of_the_mean_size": 2.6, "mean_absolute_difference_in_changes_between_members_as_percent_of_their_mean_size": 18.2}, "rev-vdW-DF2 against r²SCAN+rVV10": {"on_each_member's_sign": {"agree": 3, "disagree": 0}, "on_each_pair's_order": {"agree": 2, "disagree": 0, "too_close_to_tell": 1}, "mean_difference": 0.05, "mean_absolute_difference_as_percent_of_the_mean_size": 7.7, "mean_absolute_difference_in_changes_between_members_as_percent_of_their_mean_size": 31.8}, "ωB97M-V against r²SCAN+rVV10": {"on_each_member's_sign": {"agree": 3, "disagree": 0}, "on_each_pair's_order": {"agree": 3, "disagree": 0}, "mean_difference": 0.0567, "mean_absolute_difference_as_percent_of_the_mean_size": 8.7, "mean_absolute_difference_in_changes_between_members_as_percent_of_their_mean_size": 22.7}, "RPBE against r²SCAN+rVV10": {"on_each_member's_sign": {"agree": 3, "disagree": 0}, "on_each_pair's_order": {"agree": 2, "disagree": 1}, "mean_difference": 0.353, "mean_absolute_difference_as_percent_of_the_mean_size": 54.1, "mean_absolute_difference_in_changes_between_members_as_percent_of_their_mean_size": 68.2}}}, {"quantity": "the reaction energy, in eV", "methods_and_checks": ["Plane-wave PAW DFT on slabs in the DFT code, with no zero-point terms. A learned potential proposed the structures, r²SCAN+rVV10 converged them, and any other method is a single point on those. This sort of step missed our check against measurements. Against 4 measured apparent activation energies, of silanes with silica's OH and of water with Al–CH₃, with zero-point terms added, r²SCAN+rVV10 was off by 0.27 eV on average (31% of their mean size), and too low in 2. On the same structures the error was 0.26 eV (30%) in HSE06-D3(BJ), 0.28 eV (33%) in rev-vdW-DF2, 0.48 eV (56%) in RPBE. Of 5 differences over 0.3 eV between those cases, r²SCAN+rVV10 had the right sign in 3, and was off by 0.45 eV (55%) on average. One reference was measured in supercritical CO₂, and one is our slope through two measured rates. No barrier of a metal precursor, or on a nitride, was checked. As a rough test of energies, one molecule's ligand exchanges in r²SCAN+rVV10 released this share of a whole cycle's measured heat, which includes the film's condensation: 72% for Al₂O₃. RPBE has no dispersion term, so can put a state that dispersion binds, as it does a large adsorbed molecule, far too high. The methods' agreement is therefore also counted without it."], "members": [{"member": "Cl", "r²SCAN+rVV10": 1.21, "HSE06-D3(BJ)": 1.24, "rev-vdW-DF2": 1.14, "RPBE": 1.19, "ωB97M-V": 1.22}, {"member": "NEtMe", "note": "In RPBE another of its products lies lower.", "r²SCAN+rVV10": -0.13, "HSE06-D3(BJ)": -0.13, "rev-vdW-DF2": -0.13, "RPBE": -0.57, "ωB97M-V": -0.1}, {"member": "NMe₂", "note": "In RPBE another of its products lies lower.", "r²SCAN+rVV10": -0.05, "HSE06-D3(BJ)": -0.05, "rev-vdW-DF2": -0.04, "RPBE": -0.38, "ωB97M-V": -0.04}], "agreement": {"margin": 0.03, "all methods but RPBE": {"on_each_member's_sign": {"agree": 3, "disagree": 0}, "on_each_pair's_order": {"agree": 3, "disagree": 0}}, "all methods": {"on_each_member's_sign": {"agree": 3, "disagree": 0}, "on_each_pair's_order": {"agree": 3, "disagree": 0}}, "HSE06-D3(BJ) against r²SCAN+rVV10": {"on_each_member's_sign": {"agree": 3, "disagree": 0}, "on_each_pair's_order": {"agree": 3, "disagree": 0}, "mean_difference": 0.01, "mean_absolute_difference_as_percent_of_the_mean_size": 2.2, "mean_absolute_difference_in_changes_between_members_as_percent_of_their_mean_size": 2.2}, "rev-vdW-DF2 against r²SCAN+rVV10": {"on_each_member's_sign": {"agree": 3, "disagree": 0}, "on_each_pair's_order": {"agree": 3, "disagree": 0}, "mean_difference": -0.02, "mean_absolute_difference_as_percent_of_the_mean_size": 5.8, "mean_absolute_difference_in_changes_between_members_as_percent_of_their_mean_size": 6.0}, "ωB97M-V against r²SCAN+rVV10": {"on_each_member's_sign": {"agree": 3, "disagree": 0}, "on_each_pair's_order": {"agree": 3, "disagree": 0}, "mean_difference": 0.0167, "mean_absolute_difference_as_percent_of_the_mean_size": 3.6, "mean_absolute_difference_in_changes_between_members_as_percent_of_their_mean_size": 1.5}, "RPBE against r²SCAN+rVV10": {"on_each_member's_sign": {"agree": 3, "disagree": 0}, "on_each_pair's_order": {"agree": 3, "disagree": 0}, "mean_difference": -0.263, "mean_absolute_difference_as_percent_of_the_mean_size": 56.8, "mean_absolute_difference_in_changes_between_members_as_percent_of_their_mean_size": 31.3}}}]}